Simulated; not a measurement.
{"material": "amorphous Nb₀.₉Zr₀.₁O₂.₄₅ on GaN", "family": "amorphous insulators on GaN and silicon carbide", "design": {"channel": "GaN", "host": "Nb", "guest": "Zr", "share": 0.1, "nitrogen": 0}, "what": "one periodic stack of amorphous Nb₀.₉Zr₀.₁O₂.₄₅ and GaN(0001), with two interfaces", "formula": "Ga120Nb28Zr3H18N120O85", "method": "Quenched from the melt with the learned potential PET-MAD, and partly relaxed in r²SCAN with the channel's inner planes held. The barriers use this stack's line-up, HSE06 edges for the channel, and dielectric-dependent PBE0 edges for the vibrating glass. The channel is two mirrored halves, whose backs are capped with hydrogen and face each other across a gap.", "check_against_measurements": {"summary": "Barriers for holes were compared with 18 photoemission values from three groups, mostly of simple oxides on GaN. A change of insulator within one group's values was 0.63 eV off, against 1.03 eV for predicting no change, but among the metal oxides alone it was hardly better than predicting no change. Barriers for electrons failed the same check (1.6 eV off, no better than no change), and oxynitrides, the interface's own dipole and the other properties are unchecked.", "properties": {"barrier for holes": {"bar": "missed, with an error in a change of 0.63 eV, where 0.5 was allowed and predicting no change gives 1.03", "least_change_taken_as_resolved": "0.65 eV"}}, "failed": {"barrier for electrons": "an error in a change of 1.63 eV, against a bar of 0.50 and 1.60 for predicting no change"}}, "known_limit": "Against 12 measured cases on GaN and SiC, ten of this method's conduction edges were within about 0.8 eV, as often high as low. MgO's was about 3 eV too low, and that of an oxide of Al and Ti 1.5 eV too high. So a change in the barrier for electrons between insulators was no better than predicting none.", "caveats": ["By our own rule, a cell is partly crystallised if its cations' strongest Bragg peak is over half a perfect crystal's. Glassy ones have 0.15 to 0.4 of it, and some lie between.", "The hybrid's gaps of these glasses can miss those of real films by about 2 eV either way. Silica's is 9.9 eV against a measured 8.9 (Afanas'ev and Stesmans, 2000), and MgO's barriers on GaN are 2.3 eV for holes and 0.1 for electrons, against a measured 1.2 and 2.8 (Supardan and colleagues, 2019)."], "quench_ps": 13.8, "partly_crystallised": false, "strongest_bragg_peak_of_the_cations": 0.238, "barriers_ev": {"electrons": 0.965, "holes": 1.263}, "r2scan_gap_at_one_k_point_ev": 2.196, "largest_force_left_ev_angstrom": 0.448, "structure_from_learned_potential": {"lattice_angstrom": [[9.567, 5.524, 0.0], [-9.567, 5.524, 0.0], [0.0, 0.0, 52.729]], "sites_fractional": [["Ga", 0.0009, 0.5021, 0.5262], ["Ga", 0.1668, 0.8368, 0.5332], ["Ga", 0.0007, 0.0029, 0.5337], ["Ga", 0.1694, 0.3358, 0.5331], ["Ga", 0.3343, 0.6707, 0.5346], ["Ga", 0.3342, 0.1675, 0.5303], ["Ga", 0.5014, 0.5034, 0.5333], ["Ga", 0.6657, 0.8319, 0.532], ["Ga", 0.4971, 0.0001, 0.53], ["Ga", 0.665, 0.3346, 0.5308], ["Ga", 0.8343, 0.6715, 0.5323], ["Ga", 0.8287, 0.1636, 0.5316], ["N", 0.1672, 0.6685, 0.5198], ["N", 0.3312, 0.9989, 0.5187], ["N", 0.1664, 0.1689, 0.5201], ["N", 0.3335, 0.5035, 0.5213], ["N", 0.4999, 0.8333, 0.5198], ["N", 0.5006, 0.3389, 0.5193], ["N", 0.667, 0.668, 0.5196], ["N", 0.8335, 0.9991, 0.52], ["N", 0.6662, 0.1683, 0.5189], ["N", 0.8339, 0.5031, 0.52], ["N", 0.0005, 0.8372, 0.5206], ["N", 0.9987, 0.3323, 0.5207], ["Ga", 0.1692, 0.6691, 0.4826], ["Ga", 0.3328, 0.9995, 0.4824], ["Ga", 0.1661, 0.1665, 0.4832], ["Ga", 0.3339, 0.501, 0.4839], ["Ga", 0.5, 0.8327, 0.4831], ["Ga", 0.4998, 0.3347, 0.4827], ["Ga", 0.6662, 0.6667, 0.483], ["Ga", 0.8334, 0.9989, 0.4831], ["Ga", 0.6665, 0.1666, 0.4824], ["Ga", 0.8321, 0.5007, 0.4823], ["Ga", 0.0005, 0.8345, 0.4835], ["Ga", 0.0, 0.3316, 0.4826], ["N", 0.0, 0.5, 0.4707], ["N", 0.1667, 0.8333, 0.4707], ["N", 0.0, 0.0, 0.4707], ["N", 0.1667, 0.3333, 0.4707], ["N", 0.3333, 0.6667, 0.4707], ["N", 0.3333, 0.1667, 0.4707], ["N", 0.5, 0.5, 0.4707], ["N", 0.6667, 0.8333, 0.4707], ["N", 0.5, 0.0, 0.4707], ["N", 0.6667, 0.3333, 0.4707], ["N", 0.8333, 0.6667, 0.4707], ["N", 0.8333, 0.1667, 0.4707], ["Ga", 0.0, 0.5, 0.4336], ["Ga", 0.1667, 0.8333, 0.4336], ["Ga", 0.0, 0.0, 0.4336], ["Ga", 0.1667, 0.3333, 0.4336], ["Ga", 0.3333, 0.6667, 0.4336], ["Ga", 0.3333, 0.1667, 0.4336], ["Ga", 0.5, 0.5, 0.4336], ["Ga", 0.6667, 0.8333, 0.4336], ["Ga", 0.5, 0.0, 0.4336], ["Ga", 0.6667, 0.3333, 0.4336], ["Ga", 0.8333, 0.6667, 0.4336], ["Ga", 0.8333, 0.1667, 0.4336], ["N", 0.1667, 0.6667, 0.4215], ["N", 0.3333, 1.0, 0.4215], ["N", 0.1667, 0.1667, 0.4215], ["N", 0.3333, 0.5, 0.4215], ["N", 0.5, 0.8333, 0.4215], ["N", 0.5, 0.3333, 0.4215], ["N", 0.6667, 0.6667, 0.4215], ["N", 0.8333, 1.0, 0.4215], ["N", 0.6667, 0.1667, 0.4215], ["N", 0.8333, 0.5, 0.4215], ["N", 0.0, 0.8333, 0.4215], ["N", 1.0, 0.3333, 0.4215], ["Ga", 0.1667, 0.6667, 0.3843], ["Ga", 0.3333, 1.0, 0.3843], ["Ga", 0.1667, 0.1667, 0.3843], ["Ga", 0.3333, 0.5, 0.3843], ["Ga", 0.5, 0.8333, 0.3843], ["Ga", 0.5, 0.3333, 0.3843], ["Ga", 0.6667, 0.6667, 0.3843], ["Ga", 0.8333, 1.0, 0.3843], ["Ga", 0.6667, 0.1667, 0.3843], ["Ga", 0.8333, 0.5, 0.3843], ["Ga", 0.0, 0.8333, 0.3843], ["Ga", 1.0, 0.3333, 0.3843], ["N", 0.0, 0.5, 0.3722], ["N", 0.1667, 0.8333, 0.3722], ["N", 0.0, 0.0, 0.3722], ["N", 0.1667, 0.3333, 0.3722], ["N", 0.3333, 0.6667, 0.3722], ["N", 0.3333, 0.1667, 0.3722], ["N", 0.5, 0.5, 0.3722], ["N", 0.6667, 0.8333, 0.3722], ["N", 0.5, 0.0, 0.3722], ["N", 0.6667, 0.3333, 0.3722], ["N", 0.8333, 0.6667, 0.3722], ["N", 0.8333, 0.1667, 0.3722], ["Ga", 0.0, 0.5, 0.3351], ["Ga", 0.1667, 0.8333, 0.3351], ["Ga", 0.0, 0.0, 0.3351], ["Ga", 0.1667, 0.3333, 0.3351], ["Ga", 0.3333, 0.6667, 0.3351], ["Ga", 0.3333, 0.1667, 0.3351], ["Ga", 0.5, 0.5, 0.3351], ["Ga", 0.6667, 0.8333, 0.3351], ["Ga", 0.5, 0.0, 0.3351], ["Ga", 0.6667, 0.3333, 0.3351], ["Ga", 0.8333, 0.6667, 0.3351], ["Ga", 0.8333, 0.1667, 0.3351], ["N", 0.1667, 0.6667, 0.323], ["N", 0.3333, 1.0, 0.323], ["N", 0.1667, 0.1667, 0.323], ["N", 0.3333, 0.5, 0.323], ["N", 0.5, 0.8333, 0.323], ["N", 0.5, 0.3333, 0.323], ["N", 0.6667, 0.6667, 0.323], ["N", 0.8333, 1.0, 0.323], ["N", 0.6667, 0.1667, 0.323], ["N", 0.8333, 0.5, 0.323], ["N", 0.0, 0.8333, 0.323], ["N", 1.0, 0.3333, 0.323], ["H", 0.3333, 1.0, 0.3036], ["H", 0.1667, 0.1667, 0.3036], ["H", 0.3333, 0.5, 0.3036], ["H", 0.5, 0.8333, 0.3036], ["H", 0.6667, 0.6667, 0.3036], ["H", 0.6667, 0.1667, 0.3036], ["H", 0.8333, 0.5, 0.3036], ["H", 0.0, 0.8333, 0.3036], ["H", 1.0, 0.3333, 0.3036], ["Ga", 0.0021, 0.5028, 0.0016], ["Ga", 0.1611, 0.8315, 0.9986], ["Ga", 0.0001, 0.0037, 0.0015], ["Ga", 0.1675, 0.3371, 0.9987], ["Ga", 0.3336, 0.6698, 0.001], ["Ga", 0.3359, 0.1666, 0.9991], ["Ga", 0.5045, 0.5025, 0.9991], ["Ga", 0.6644, 0.8392, 0.9995], ["Ga", 0.4929, 0.9963, 0.9975], ["Ga", 0.6676, 0.3349, 0.0022], ["Ga", 0.8334, 0.6712, 0.002], ["Ga", 0.8323, 0.1693, 0.999], ["N", 0.1672, 0.6691, 0.0126], ["N", 0.3289, 0.9975, 0.0115], ["N", 0.1715, 0.1726, 0.0114], ["N", 0.3352, 0.501, 0.0109], ["N", 0.4965, 0.8356, 0.0125], ["N", 0.4998, 0.3346, 0.0121], ["N", 0.6641, 0.6718, 0.0123], ["N", 0.8322, 0.0037, 0.0121], ["N", 0.6621, 0.1618, 0.0113], ["N", 0.836, 0.504, 0.0131], ["N", 0.0002, 0.8384, 0.0128], ["N", 0.0005, 0.3337, 0.0122], ["Ga", 0.1671, 0.6677, 0.0494], ["Ga", 0.333, 0.9993, 0.0485], ["Ga", 0.1682, 0.1681, 0.0488], ["Ga", 0.3337, 0.4998, 0.0487], ["Ga", 0.4998, 0.8343, 0.0491], ["Ga", 0.4994, 0.3334, 0.0492], ["Ga", 0.6657, 0.6676, 0.0492], ["Ga", 0.8327, 0.0004, 0.0491], ["Ga", 0.6657, 0.1644, 0.0487], ["Ga", 0.8341, 0.5007, 0.0498], ["Ga", 0.0009, 0.8343, 0.0495], ["Ga", 0.0001, 0.3327, 0.0491], ["N", 0.0, 0.5, 0.0614], ["N", 0.1667, 0.8333, 0.0614], ["N", 0.0, 0.0, 0.0614], ["N", 0.1667, 0.3333, 0.0614], ["N", 0.3333, 0.6667, 0.0614], ["N", 0.3333, 0.1667, 0.0614], ["N", 0.5, 0.5, 0.0614], ["N", 0.6667, 0.8333, 0.0614], ["N", 0.5, 0.0, 0.0614], ["N", 0.6667, 0.3333, 0.0614], ["N", 0.8333, 0.6667, 0.0614], ["N", 0.8333, 0.1667, 0.0614], ["Ga", 0.0, 0.5, 0.0985], ["Ga", 0.1667, 0.8333, 0.0985], ["Ga", 0.0, 0.0, 0.0985], ["Ga", 0.1667, 0.3333, 0.0985], ["Ga", 0.3333, 0.6667, 0.0985], ["Ga", 0.3333, 0.1667, 0.0985], ["Ga", 0.5, 0.5, 0.0985], ["Ga", 0.6667, 0.8333, 0.0985], ["Ga", 0.5, 0.0, 0.0985], ["Ga", 0.6667, 0.3333, 0.0985], ["Ga", 0.8333, 0.6667, 0.0985], ["Ga", 0.8333, 0.1667, 0.0985], ["N", 0.1667, 0.6667, 0.1107], ["N", 0.3333, 1.0, 0.1107], ["N", 0.1667, 0.1667, 0.1107], ["N", 0.3333, 0.5, 0.1107], ["N", 0.5, 0.8333, 0.1107], ["N", 0.5, 0.3333, 0.1107], ["N", 0.6667, 0.6667, 0.1107], ["N", 0.8333, 1.0, 0.1107], ["N", 0.6667, 0.1667, 0.1107], ["N", 0.8333, 0.5, 0.1107], ["N", 0.0, 0.8333, 0.1107], ["N", 1.0, 0.3333, 0.1107], ["Ga", 0.1667, 0.6667, 0.1478], ["Ga", 0.3333, 1.0, 0.1478], ["Ga", 0.1667, 0.1667, 0.1478], ["Ga", 0.3333, 0.5, 0.1478], ["Ga", 0.5, 0.8333, 0.1478], ["Ga", 0.5, 0.3333, 0.1478], ["Ga", 0.6667, 0.6667, 0.1478], ["Ga", 0.8333, 1.0, 0.1478], ["Ga", 0.6667, 0.1667, 0.1478], ["Ga", 0.8333, 0.5, 0.1478], ["Ga", 0.0, 0.8333, 0.1478], ["Ga", 1.0, 0.3333, 0.1478], ["N", 0.0, 0.5, 0.1599], ["N", 0.1667, 0.8333, 0.1599], ["N", 0.0, 0.0, 0.1599], ["N", 0.1667, 0.3333, 0.1599], ["N", 0.3333, 0.6667, 0.1599], ["N", 0.3333, 0.1667, 0.1599], ["N", 0.5, 0.5, 0.1599], ["N", 0.6667, 0.8333, 0.1599], ["N", 0.5, 0.0, 0.1599], ["N", 0.6667, 0.3333, 0.1599], ["N", 0.8333, 0.6667, 0.1599], ["N", 0.8333, 0.1667, 0.1599], ["Ga", 0.0, 0.5, 0.197], ["Ga", 0.1667, 0.8333, 0.197], ["Ga", 0.0, 0.0, 0.197], ["Ga", 0.1667, 0.3333, 0.197], ["Ga", 0.3333, 0.6667, 0.197], ["Ga", 0.3333, 0.1667, 0.197], ["Ga", 0.5, 0.5, 0.197], ["Ga", 0.6667, 0.8333, 0.197], ["Ga", 0.5, 0.0, 0.197], ["Ga", 0.6667, 0.3333, 0.197], ["Ga", 0.8333, 0.6667, 0.197], ["Ga", 0.8333, 0.1667, 0.197], ["N", 0.1667, 0.6667, 0.2092], ["N", 0.3333, 1.0, 0.2092], ["N", 0.1667, 0.1667, 0.2092], ["N", 0.3333, 0.5, 0.2092], ["N", 0.5, 0.8333, 0.2092], ["N", 0.5, 0.3333, 0.2092], ["N", 0.6667, 0.6667, 0.2092], ["N", 0.8333, 1.0, 0.2092], ["N", 0.6667, 0.1667, 0.2092], ["N", 0.8333, 0.5, 0.2092], ["N", 0.0, 0.8333, 0.2092], ["N", 1.0, 0.3333, 0.2092], ["H", 0.3333, 1.0, 0.2285], ["H", 0.1667, 0.1667, 0.2285], ["H", 0.3333, 0.5, 0.2285], ["H", 0.5, 0.8333, 0.2285], ["H", 0.6667, 0.6667, 0.2285], ["H", 0.6667, 0.1667, 0.2285], ["H", 0.8333, 0.5, 0.2285], ["H", 0.0, 0.8333, 0.2285], ["H", 1.0, 0.3333, 0.2285], ["O", 0.9399, 0.1958, 0.6919], ["O", 0.6329, 0.7197, 0.9301], ["Nb", 0.6547, 0.9863, 0.5843], ["Zr", 0.5058, 0.8316, 0.9396], ["Nb", 0.7429, 0.8405, 0.6399], ["O", 0.0777, 0.1911, 0.8068], ["O", 0.7004, 0.3434, 0.9683], ["O", 0.1584, 0.329, 0.568], ["O", 0.0654, 0.2286, 0.8782], ["O", 0.3568, 0.1536, 0.9645], ["O", 0.264, 0.5259, 0.822], ["O", 0.3346, 0.432, 0.8942], ["O", 0.2191, 0.1328, 0.6594], ["O", 0.4219, 0.2202, 0.9106], ["O", 0.4559, 0.9736, 0.9622], ["Zr", 0.705, 0.93, 0.8223], ["O", 0.364, 0.166, 0.5639], ["O", 0.816, 0.6685, 0.5667], ["Nb", 0.1775, 0.5335, 0.944], ["O", 0.3569, 0.6365, 0.9194], ["O", 0.0126, 0.018, 0.7196], ["O", 0.7737, 0.1309, 0.8823], ["O", 0.6011, 0.8814, 0.6557], ["Nb", 0.0453, 0.1854, 0.719], ["Nb", 0.0094, 0.7394, 0.853], ["O", 0.0066, 0.0317, 0.5683], ["O", 0.8199, 0.8057, 0.612], ["O", 0.456, 0.3314, 0.6547], ["O", 0.8004, 0.1283, 0.5659], ["Nb", 0.9351, 0.2967, 0.8807], ["Nb", 0.678, 0.6415, 0.5896], ["O", 0.6345, 0.4758, 0.9122], ["O", 0.9451, 0.3213, 0.8457], ["Nb", 0.0991, 0.492, 0.8294], ["O", 0.0287, 0.5007, 0.9664], ["O", 0.4838, 0.2724, 0.6115], ["O", 0.8714, 0.7742, 0.9231], ["O", 0.9955, 0.3486, 0.9217], ["Nb", 0.8229, 0.3565, 0.9433], ["O", 0.6593, 0.3226, 0.5653], ["Nb", 0.5575, 0.5318, 0.6437], ["O", 0.5357, 0.5021, 0.9644], ["Nb", 0.3435, 0.1348, 0.633], ["O", 0.215, 0.9525, 0.9243], ["O", 0.1667, 0.6874, 0.613], ["O", 0.2453, 0.1635, 0.8648], ["Nb", 0.6378, 0.622, 0.8518], ["O", 0.1692, 0.8314, 0.5669], ["Nb", 0.5122, 0.1863, 0.5839], ["O", 0.585, 0.9566, 0.8458], ["Nb", 0.3862, 0.0694, 0.9363], ["O", 0.0015, 0.0508, 0.9677], ["O", 0.7292, 0.7545, 0.8759], ["Nb", 0.966, 0.2215, 0.7882], ["O", 0.528, 0.532, 0.5677], ["O", 0.8187, 0.681, 0.9681], ["O", 0.8241, 0.6361, 0.8437], ["O", 0.6552, 0.8301, 0.5679], ["Nb", 0.788, 0.8653, 0.9071], ["O", 0.1615, 0.3547, 0.9621], ["O", 0.4728, 0.9758, 0.9163], ["O", 0.236, 0.3011, 0.7057], ["O", 0.8644, 0.0416, 0.9228], ["Nb", 0.2751, 0.2511, 0.8967], ["O", 0.0698, 0.9205, 0.8403], ["Nb", 0.5565, 0.9894, 0.8805], ["O", 0.4013, 0.5155, 0.6633], ["O", 0.6332, 0.1377, 0.6059], ["O", 0.8613, 0.2105, 0.9636], ["O", 0.2173, 0.1808, 0.6107], ["Nb", 0.0834, 0.1816, 0.5909], ["O", 0.9002, 0.9951, 0.6557], ["O", 0.6673, 0.5175, 0.6146], ["O", 0.1317, 0.6342, 0.9226], ["Nb", 0.5786, 0.0156, 0.6377], ["O", 0.0993, 0.6643, 0.8329], ["O", 0.4744, 0.8815, 0.6103], ["O", 0.6548, 0.7274, 0.8219], ["O", 0.4661, 0.6159, 0.8607], ["O", 0.3245, 0.6959, 0.568], ["Nb", 0.3323, 0.6182, 0.8828], ["O", 0.8766, 0.0208, 0.8408], ["O", 0.5036, 0.0077, 0.5655], ["O", 0.8209, 0.4032, 0.8813], ["Nb", 0.2792, 0.322, 0.6708], ["O", 0.9785, 0.204, 0.6171], ["Nb", 0.6375, 0.3457, 0.8886], ["O", 0.9988, 0.4006, 0.7979], ["O", 0.7814, 0.0665, 0.7933], ["O", 0.6399, 0.8792, 0.9668], ["O", 0.5572, 0.6655, 0.6209], ["O", 0.3793, 0.8032, 0.8763], ["Zr", 0.0413, 0.7498, 0.9311], ["O", 0.6172, 0.881, 0.9026], ["O", 0.3229, 0.0063, 0.6077], ["O", 0.1286, 0.3293, 0.657], ["Nb", 0.6865, 0.5908, 0.9423], ["O", 0.8648, 0.5383, 0.9342], ["O", 0.0354, 0.7406, 0.8864], ["Nb", 0.2812, 0.8037, 0.5915], ["O", 0.1489, 0.1839, 0.9235], ["O", 0.3292, 0.6701, 0.9649], ["Nb", 0.0034, 0.1746, 0.9449], ["O", 0.1147, 0.7964, 0.9654], ["O", 0.7348, 0.9787, 0.6151], ["Nb", 0.0437, 0.0612, 0.8578], ["O", 0.5457, 0.151, 0.8753], ["O", 0.5824, 0.4303, 0.862], ["O", 0.0098, 0.2317, 0.7526], ["O", 0.7054, 0.6754, 0.6609], ["O", 0.7656, 0.1742, 0.6511], ["O", 0.6835, 0.2561, 0.9206], ["Nb", 0.9335, 0.1786, 0.6536], ["O", 0.9681, 0.9587, 0.8857], ["O", 0.1499, 0.513, 0.8707], ["O", 0.4528, 0.063, 0.6517]]}, "structure_after_r2scan": {"lattice_angstrom": [[9.567, 5.524, 0.0], [-9.567, 5.524, 0.0], [0.0, 0.0, 52.729]], "sites_fractional": [["Ga", 0.001, 0.5003, 0.5267], ["Ga", 0.1667, 0.8349, 0.5325], ["Ga", 0.0013, 0.9998, 0.5337], ["Ga", 0.1679, 0.3325, 0.5345], ["Ga", 0.3328, 0.6683, 0.5342], ["Ga", 0.336, 0.1661, 0.5312], ["Ga", 0.5027, 0.5017, 0.5331], ["Ga", 0.6659, 0.8302, 0.5316], ["Ga", 0.4977, 0.9982, 0.5307], ["Ga", 0.6652, 0.3314, 0.5316], ["Ga", 0.8356, 0.6694, 0.5309], ["Ga", 0.8287, 0.1605, 0.5329], ["N", 0.1666, 0.6668, 0.5195], ["N", 0.3331, 0.9987, 0.519], ["N", 0.1679, 0.1676, 0.5208], ["N", 0.3325, 0.5, 0.5218], ["N", 0.4994, 0.8317, 0.5199], ["N", 0.5019, 0.3362, 0.5196], ["N", 0.6674, 0.6667, 0.5193], ["N", 0.8346, 0.9982, 0.5203], ["N", 0.6673, 0.1659, 0.5195], ["N", 0.8329, 0.499, 0.5199], ["N", 0.0015, 0.8361, 0.5199], ["N", 0.9983, 0.3298, 0.5214], ["Ga", 0.1687, 0.6687, 0.4825], ["Ga", 0.3333, 0.9999, 0.4826], ["Ga", 0.1666, 0.1665, 0.4835], ["Ga", 0.3334, 0.5001, 0.4841], ["Ga", 0.4998, 0.8328, 0.483], ["Ga", 0.5, 0.3341, 0.4829], ["Ga", 0.6661, 0.6666, 0.4827], ["Ga", 0.8337, 0.9992, 0.4833], ["Ga", 0.6667, 0.1663, 0.4828], ["Ga", 0.8318, 0.4998, 0.4823], ["Ga", 0.0007, 0.8347, 0.4831], ["Ga", 0.9999, 0.331, 0.483], ["N", 0.0, 0.5, 0.4707], ["N", 0.1667, 0.8333, 0.4707], ["N", 0.0, 0.0, 0.4707], ["N", 0.1667, 0.3333, 0.4707], ["N", 0.3333, 0.6667, 0.4707], ["N", 0.3333, 0.1667, 0.4707], ["N", 0.5, 0.5, 0.4707], ["N", 0.6667, 0.8333, 0.4707], ["N", 0.5, 0.0, 0.4707], ["N", 0.6667, 0.3333, 0.4707], ["N", 0.8333, 0.6667, 0.4707], ["N", 0.8333, 0.1667, 0.4707], ["Ga", 0.0, 0.5, 0.4336], ["Ga", 0.1667, 0.8333, 0.4336], ["Ga", 0.0, 0.0, 0.4336], ["Ga", 0.1667, 0.3333, 0.4336], ["Ga", 0.3333, 0.6667, 0.4336], ["Ga", 0.3333, 0.1667, 0.4336], ["Ga", 0.5, 0.5, 0.4336], ["Ga", 0.6667, 0.8333, 0.4336], ["Ga", 0.5, 0.0, 0.4336], ["Ga", 0.6667, 0.3333, 0.4336], ["Ga", 0.8333, 0.6667, 0.4336], ["Ga", 0.8333, 0.1667, 0.4336], ["N", 0.1667, 0.6667, 0.4215], ["N", 0.3333, 1.0, 0.4215], ["N", 0.1667, 0.1667, 0.4215], ["N", 0.3333, 0.5, 0.4215], ["N", 0.5, 0.8333, 0.4215], ["N", 0.5, 0.3333, 0.4215], ["N", 0.6667, 0.6667, 0.4215], ["N", 0.8333, 1.0, 0.4215], ["N", 0.6667, 0.1667, 0.4215], ["N", 0.8333, 0.5, 0.4215], ["N", 0.0, 0.8333, 0.4215], ["N", 1.0, 0.3333, 0.4215], ["Ga", 0.1667, 0.6667, 0.3843], ["Ga", 0.3333, 1.0, 0.3843], ["Ga", 0.1667, 0.1667, 0.3843], ["Ga", 0.3333, 0.5, 0.3843], ["Ga", 0.5, 0.8333, 0.3843], ["Ga", 0.5, 0.3333, 0.3843], ["Ga", 0.6667, 0.6667, 0.3843], ["Ga", 0.8333, 1.0, 0.3843], ["Ga", 0.6667, 0.1667, 0.3843], ["Ga", 0.8333, 0.5, 0.3843], ["Ga", 0.0, 0.8333, 0.3843], ["Ga", 1.0, 0.3333, 0.3843], ["N", 0.0, 0.5, 0.3722], ["N", 0.1667, 0.8333, 0.3722], ["N", 0.0, 0.0, 0.3722], ["N", 0.1667, 0.3333, 0.3722], ["N", 0.3333, 0.6667, 0.3722], ["N", 0.3333, 0.1667, 0.3722], ["N", 0.5, 0.5, 0.3722], ["N", 0.6667, 0.8333, 0.3722], ["N", 0.5, 0.0, 0.3722], ["N", 0.6667, 0.3333, 0.3722], ["N", 0.8333, 0.6667, 0.3722], ["N", 0.8333, 0.1667, 0.3722], ["Ga", 0.0, 0.5, 0.3351], ["Ga", 0.1667, 0.8333, 0.3351], ["Ga", 0.0, 0.0, 0.3351], ["Ga", 0.1667, 0.3333, 0.3351], ["Ga", 0.3333, 0.6667, 0.3351], ["Ga", 0.3333, 0.1667, 0.3351], ["Ga", 0.5, 0.5, 0.3351], ["Ga", 0.6667, 0.8333, 0.3351], ["Ga", 0.5, 0.0, 0.3351], ["Ga", 0.6667, 0.3333, 0.3351], ["Ga", 0.8333, 0.6667, 0.3351], ["Ga", 0.8333, 0.1667, 0.3351], ["N", 0.1667, 0.6667, 0.323], ["N", 0.3333, 1.0, 0.323], ["N", 0.1667, 0.1667, 0.323], ["N", 0.3333, 0.5, 0.323], ["N", 0.5, 0.8333, 0.323], ["N", 0.5, 0.3333, 0.323], ["N", 0.6667, 0.6667, 0.323], ["N", 0.8333, 1.0, 0.323], ["N", 0.6667, 0.1667, 0.323], ["N", 0.8333, 0.5, 0.323], ["N", 0.0, 0.8333, 0.323], ["N", 1.0, 0.3333, 0.323], ["H", 0.3333, 1.0, 0.3036], ["H", 0.1667, 0.1667, 0.3036], ["H", 0.3333, 0.5, 0.3036], ["H", 0.5, 0.8333, 0.3036], ["H", 0.6667, 0.6667, 0.3036], ["H", 0.6667, 0.1667, 0.3036], ["H", 0.8333, 0.5, 0.3036], ["H", 0.0, 0.8333, 0.3036], ["H", 1.0, 0.3333, 0.3036], ["Ga", 0.0023, 0.5014, 0.0012], ["Ga", 0.1649, 0.8321, 0.0009], ["Ga", 0.0006, 0.003, 0.002], ["Ga", 0.1672, 0.3353, 0.9988], ["Ga", 0.3335, 0.6677, 0.0009], ["Ga", 0.336, 0.1642, 0.9987], ["Ga", 0.5065, 0.5017, 0.9994], ["Ga", 0.6644, 0.8375, 0.9996], ["Ga", 0.493, 0.9944, 0.9972], ["Ga", 0.6685, 0.3336, 0.0021], ["Ga", 0.8361, 0.6701, 0.0005], ["Ga", 0.8324, 0.1683, 0.9994], ["N", 0.1677, 0.6662, 0.0131], ["N", 0.3325, 0.9987, 0.0121], ["N", 0.1724, 0.1716, 0.0114], ["N", 0.3366, 0.4997, 0.0109], ["N", 0.4967, 0.8339, 0.0124], ["N", 0.5001, 0.3326, 0.0119], ["N", 0.6684, 0.6715, 0.0118], ["N", 0.832, 0.0026, 0.0122], ["N", 0.6622, 0.1604, 0.0113], ["N", 0.8366, 0.5033, 0.0128], ["N", 0.0001, 0.8368, 0.0128], ["N", 0.0007, 0.3326, 0.0123], ["Ga", 0.167, 0.6667, 0.0496], ["Ga", 0.334, 0.0, 0.0488], ["Ga", 0.1685, 0.1682, 0.0488], ["Ga", 0.3338, 0.4997, 0.0486], ["Ga", 0.4996, 0.8342, 0.049], ["Ga", 0.4993, 0.3329, 0.049], ["Ga", 0.6669, 0.6678, 0.0489], ["Ga", 0.8325, 0.0003, 0.0491], ["Ga", 0.6655, 0.1642, 0.0487], ["Ga", 0.8343, 0.501, 0.0495], ["Ga", 1.0, 0.8336, 0.0495], ["Ga", 0.0001, 0.3328, 0.0491], ["N", 0.0, 0.5, 0.0614], ["N", 0.1667, 0.8333, 0.0614], ["N", 0.0, 0.0, 0.0614], ["N", 0.1667, 0.3333, 0.0614], ["N", 0.3333, 0.6667, 0.0614], ["N", 0.3333, 0.1667, 0.0614], ["N", 0.5, 0.5, 0.0614], ["N", 0.6667, 0.8333, 0.0614], ["N", 0.5, 0.0, 0.0614], ["N", 0.6667, 0.3333, 0.0614], ["N", 0.8333, 0.6667, 0.0614], ["N", 0.8333, 0.1667, 0.0614], ["Ga", 0.0, 0.5, 0.0985], ["Ga", 0.1667, 0.8333, 0.0985], ["Ga", 0.0, 0.0, 0.0985], ["Ga", 0.1667, 0.3333, 0.0985], ["Ga", 0.3333, 0.6667, 0.0985], ["Ga", 0.3333, 0.1667, 0.0985], ["Ga", 0.5, 0.5, 0.0985], ["Ga", 0.6667, 0.8333, 0.0985], ["Ga", 0.5, 0.0, 0.0985], ["Ga", 0.6667, 0.3333, 0.0985], ["Ga", 0.8333, 0.6667, 0.0985], ["Ga", 0.8333, 0.1667, 0.0985], ["N", 0.1667, 0.6667, 0.1107], ["N", 0.3333, 1.0, 0.1107], ["N", 0.1667, 0.1667, 0.1107], ["N", 0.3333, 0.5, 0.1107], ["N", 0.5, 0.8333, 0.1107], ["N", 0.5, 0.3333, 0.1107], ["N", 0.6667, 0.6667, 0.1107], ["N", 0.8333, 1.0, 0.1107], ["N", 0.6667, 0.1667, 0.1107], ["N", 0.8333, 0.5, 0.1107], ["N", 0.0, 0.8333, 0.1107], ["N", 1.0, 0.3333, 0.1107], ["Ga", 0.1667, 0.6667, 0.1478], ["Ga", 0.3333, 1.0, 0.1478], ["Ga", 0.1667, 0.1667, 0.1478], ["Ga", 0.3333, 0.5, 0.1478], ["Ga", 0.5, 0.8333, 0.1478], ["Ga", 0.5, 0.3333, 0.1478], ["Ga", 0.6667, 0.6667, 0.1478], ["Ga", 0.8333, 1.0, 0.1478], ["Ga", 0.6667, 0.1667, 0.1478], ["Ga", 0.8333, 0.5, 0.1478], ["Ga", 0.0, 0.8333, 0.1478], ["Ga", 1.0, 0.3333, 0.1478], ["N", 0.0, 0.5, 0.1599], ["N", 0.1667, 0.8333, 0.1599], ["N", 0.0, 0.0, 0.1599], ["N", 0.1667, 0.3333, 0.1599], ["N", 0.3333, 0.6667, 0.1599], ["N", 0.3333, 0.1667, 0.1599], ["N", 0.5, 0.5, 0.1599], ["N", 0.6667, 0.8333, 0.1599], ["N", 0.5, 0.0, 0.1599], ["N", 0.6667, 0.3333, 0.1599], ["N", 0.8333, 0.6667, 0.1599], ["N", 0.8333, 0.1667, 0.1599], ["Ga", 0.0, 0.5, 0.197], ["Ga", 0.1667, 0.8333, 0.197], ["Ga", 0.0, 0.0, 0.197], ["Ga", 0.1667, 0.3333, 0.197], ["Ga", 0.3333, 0.6667, 0.197], ["Ga", 0.3333, 0.1667, 0.197], ["Ga", 0.5, 0.5, 0.197], ["Ga", 0.6667, 0.8333, 0.197], ["Ga", 0.5, 0.0, 0.197], ["Ga", 0.6667, 0.3333, 0.197], ["Ga", 0.8333, 0.6667, 0.197], ["Ga", 0.8333, 0.1667, 0.197], ["N", 0.1667, 0.6667, 0.2092], ["N", 0.3333, 1.0, 0.2092], ["N", 0.1667, 0.1667, 0.2092], ["N", 0.3333, 0.5, 0.2092], ["N", 0.5, 0.8333, 0.2092], ["N", 0.5, 0.3333, 0.2092], ["N", 0.6667, 0.6667, 0.2092], ["N", 0.8333, 1.0, 0.2092], ["N", 0.6667, 0.1667, 0.2092], ["N", 0.8333, 0.5, 0.2092], ["N", 0.0, 0.8333, 0.2092], ["N", 1.0, 0.3333, 0.2092], ["H", 0.3333, 1.0, 0.2285], ["H", 0.1667, 0.1667, 0.2285], ["H", 0.3333, 0.5, 0.2285], ["H", 0.5, 0.8333, 0.2285], ["H", 0.6667, 0.6667, 0.2285], ["H", 0.6667, 0.1667, 0.2285], ["H", 0.8333, 0.5, 0.2285], ["H", 0.0, 0.8333, 0.2285], ["H", 1.0, 0.3333, 0.2285], ["O", 0.937, 0.1237, 0.6947], ["O", 0.6333, 0.7068, 0.929], ["Nb", 0.653, 0.9743, 0.5852], ["Zr", 0.5021, 0.8175, 0.9394], ["Nb", 0.7054, 0.7824, 0.6399], ["O", 0.0668, 0.1458, 0.816], ["O", 0.7044, 0.3406, 0.9684], ["O", 0.144, 0.312, 0.5693], ["O", 0.0552, 0.2075, 0.8778], ["O", 0.35, 0.141, 0.9642], ["O", 0.2538, 0.4891, 0.823], ["O", 0.322, 0.4105, 0.8936], ["O", 0.1978, 0.1022, 0.658], ["O", 0.4051, 0.1962, 0.9098], ["O", 0.4566, 0.9655, 0.962], ["Zr", 0.683, 0.8983, 0.8224], ["O", 0.373, 0.1662, 0.5648], ["O", 0.8289, 0.6636, 0.5653], ["Nb", 0.1746, 0.5249, 0.9438], ["O", 0.3482, 0.6179, 0.9193], ["O", 0.0635, 0.9901, 0.7216], ["O", 0.7629, 0.1099, 0.8827], ["O", 0.5695, 0.8292, 0.6546], ["Nb", 0.0604, 0.1422, 0.7212], ["Nb", 0.9983, 0.7119, 0.85], ["O", 0.0074, 0.0152, 0.5687], ["O", 0.8061, 0.7838, 0.6113], ["O", 0.4468, 0.2894, 0.6588], ["O", 0.8011, 0.1195, 0.5674], ["Nb", 0.9264, 0.2735, 0.8807], ["Nb", 0.6903, 0.6255, 0.5886], ["O", 0.6201, 0.4539, 0.9131], ["O", 0.9303, 0.2976, 0.8457], ["Nb", 0.0903, 0.4624, 0.8297], ["O", 0.0251, 0.4998, 0.966], ["O", 0.4829, 0.2697, 0.6147], ["O", 0.8697, 0.7583, 0.921], ["O", 0.9876, 0.3344, 0.9216], ["Nb", 0.8152, 0.3408, 0.9425], ["O", 0.6609, 0.3103, 0.5664], ["Nb", 0.5475, 0.4654, 0.6379], ["O", 0.5509, 0.505, 0.9653], ["Nb", 0.3358, 0.1131, 0.6346], ["O", 0.1952, 0.9331, 0.9249], ["O", 0.153, 0.6862, 0.6121], ["O", 0.2332, 0.1431, 0.8634], ["Nb", 0.6257, 0.5965, 0.8515], ["O", 0.1684, 0.8331, 0.5662], ["Nb", 0.5144, 0.179, 0.5856], ["O", 0.5692, 0.935, 0.8459], ["Nb", 0.3693, 0.0468, 0.9363], ["O", 0.0006, 0.0438, 0.968], ["O", 0.713, 0.7298, 0.8756], ["Nb", 0.9746, 0.1789, 0.7909], ["O", 0.5345, 0.5198, 0.5672], ["O", 0.8437, 0.6759, 0.9657], ["O", 0.8072, 0.6099, 0.8433], ["O", 0.6507, 0.8239, 0.5671], ["Nb", 0.791, 0.8536, 0.9051], ["O", 0.1544, 0.3478, 0.9626], ["O", 0.4561, 0.9523, 0.9161], ["O", 0.2366, 0.2816, 0.7053], ["O", 0.8593, 0.024, 0.9235], ["Nb", 0.2601, 0.229, 0.8955], ["O", 0.0604, 0.8984, 0.8386], ["Nb", 0.5457, 0.9678, 0.8809], ["O", 0.3836, 0.4673, 0.6543], ["O", 0.6259, 0.1205, 0.6084], ["O", 0.857, 0.2016, 0.9639], ["O", 0.2194, 0.1701, 0.6104], ["Nb", 0.0775, 0.1614, 0.5919], ["O", 0.8619, 0.929, 0.6571], ["O", 0.6915, 0.4986, 0.6113], ["O", 0.1287, 0.6315, 0.9239], ["Nb", 0.5627, 0.9798, 0.6384], ["O", 0.0855, 0.6317, 0.8296], ["O", 0.4624, 0.8613, 0.6097], ["O", 0.6361, 0.6972, 0.8214], ["O", 0.4545, 0.5967, 0.8606], ["O", 0.3141, 0.6856, 0.5676], ["Nb", 0.3218, 0.5974, 0.8824], ["O", 0.8463, 0.9801, 0.8425], ["O", 0.5048, 0.0038, 0.5663], ["O", 0.8058, 0.3782, 0.8816], ["Nb", 0.2657, 0.2957, 0.6699], ["O", 0.9645, 0.1494, 0.62], ["Nb", 0.6239, 0.3222, 0.889], ["O", 0.9996, 0.3544, 0.7977], ["O", 0.7876, 0.0373, 0.794], ["O", 0.6355, 0.8619, 0.9664], ["O", 0.5446, 0.6133, 0.6181], ["O", 0.3674, 0.7812, 0.8765], ["Zr", 0.0283, 0.731, 0.9373], ["O", 0.6133, 0.8679, 0.9025], ["O", 0.3276, 0.0022, 0.6067], ["O", 0.101, 0.2894, 0.6598], ["Nb", 0.6886, 0.58, 0.9408], ["O", 0.8562, 0.5199, 0.9319], ["O", 0.0297, 0.7113, 0.882], ["Nb", 0.2737, 0.7968, 0.5907], ["O", 0.1431, 0.1757, 0.9239], ["O", 0.3256, 0.6586, 0.965], ["Nb", 0.9963, 0.1621, 0.9448], ["O", 0.1374, 0.8012, 0.9675], ["O", 0.7124, 0.9432, 0.6161], ["Nb", 0.0369, 0.0425, 0.8532], ["O", 0.5362, 0.1306, 0.8756], ["O", 0.5663, 0.4058, 0.8629], ["O", 0.0288, 0.1764, 0.7564], ["O", 0.6803, 0.6121, 0.6575], ["O", 0.7491, 0.1205, 0.655], ["O", 0.6682, 0.2337, 0.9217], ["Nb", 0.9158, 0.1213, 0.6566], ["O", 0.9577, 0.9434, 0.8831], ["O", 0.1382, 0.4914, 0.8701], ["O", 0.436, 0.0291, 0.652]]}, "definitions": "The barrier for holes is the channel's valence edge less the insulator's, and that for electrons is the insulator's conduction edge less the channel's. By our own rule, the glass's valence edge passes over one filled level for every 20 anions, which in oxides usually puts it 0.2 to 0.7 eV under the highest, and with nitrogen can put it further. Its conduction edge passes over up to as many empty levels that are spread over fewer than ten atoms.", "run_times": ["r²SCAN and HSE06 on the channel's crystal (4 atoms): 11 s on 16 vCPUs (Intel Xeon).", "melt, quench and vibrations of the glass with PET-MAD, 6 runs (100 atoms): 1,898 to 2,114 s each on 4 vCPUs (AMD EPYC).", "r²SCAN relaxation of the glass in the DFT code, 6 runs (100 atoms): 199 to 458 s each on 16 vCPUs (AMD EPYC).", "levels of the glass in the DFT code, once with HSE06 and twice with dielectric-dependent PBE0, 6 runs (100 atoms): 321 to 491 s each on 16 vCPUs (AMD EPYC, Intel Xeon).", "melt and quench of the insulator on the channel with PET-MAD, 10 runs (284 atoms): 733 to 1,708 s each on 16 vCPUs (AMD EPYC, Intel Xeon).", "r²SCAN relaxation of the stack in the DFT code, 10 runs (374 atoms): 460 to 1,990 s each on 16 vCPUs (Intel Xeon)."]}